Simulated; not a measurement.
{"formula": "SrC", "space_group": "C2/m", "property": "Bader charges", "method": {"name": "r²SCAN+rVV10, with Bader's analysis of the density", "program": "our DFT code", "known_error": "In our tests on over 100 crystals, our DFT code's and VASP's mean charges of an element differed by 0.01 e in the median, and by about 0.3 e at most, in perchlorates, where our DFT code's match a calculation with all the electrons."}, "notes": ["A Bader charge is not an oxidation state: in a salt it's usually smaller, and in an alloy it also counts how the atoms share the space.", "Our own script averages the atoms' charges, and gives any maximum of the density on a bond between two like atoms of a non-metal or metalloid to those atoms.", "Electrons between the atoms, as in an electride, count as an atom's unless the density has a maximum there."], "structure": {"cell": {"a": 7.667, "b": 3.987, "c": 7.23, "beta": 91.24}, "sites": [["Sr", "4i", 0.1353, 0, 0.2297], ["C", "4i", 0.432, 0, 0.0493]], "relaxed_in": "r²SCAN+rVV10", "starting_structure": "a calculated one from the Alexandria database"}, "values": {"mean_charges_e": {"Sr": 1.0, "C": -0.98}, "mean_basin_volumes_Å3": {"Sr": 34.8, "C": 19.7}, "electrons_outside_the_atoms_per_formula_unit": 0.02}, "ground_state": {"method": "r²SCAN+rVV10", "program": "our DFT code", "energy_above_hull_meV_per_atom": 71, "magnetic_order": "none"}, "notes_on_the_results": {"notes": ["The density has maxima away from the nuclei, whose 0.02 electrons per formula unit belong to no atom."]}, "run_times": {"this_property": ["Our DFT code, r²SCAN+rVV10 single point with Bader charges (4 atoms, 2,000 k-points): 11 s on 16 vCPUs (AMD EPYC)."]}}